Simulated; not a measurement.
{"formula": "Ga4GeSb2Te", "space_group": "I-42m", "property": "point defect", "of": {"defect": "Ga vacancy"}, "method": {"name": "HSE06 supercell at one k-point, with the atoms held where r²SCAN+rVV10 left them after a search in PBEsol, and corrected for its size", "program": "VASP 6.6.1, with our DFT code for the band gap and the permittivities, our DFT code for the step to the valence-band top, and pydefect 0.10.1 for the correction", "known_error": "This sort of defect wasn't checked systematically, but donors' levels deeper than 0.1 eV were 0.3 eV from measured ones on average, and anion vacancies' 0.5 eV. Any check of this hybrid's levels against measurement, here or in the notes, used r²SCAN's step from the supercell's highest filled level to the valence-band top. None was repeated with the hybrid's own step, which is used here. That step is calculated in our DFT code, and is taken to be the same in VASP."}, "notes": ["Charges from +1 to −3 were calculated, in a supercell of 48 atoms whose images lie 11.3 Å apart. There, at one mean-value k-point, away from Γ, VASP relaxed 26 defect structures with PBEsol, and then, with r²SCAN+rVV10, the best at each charge that the defect held. A relaxation stops, often at its first step in the second functional, once it is predicted to gain under 4 meV more in the first or 8 meV in the second, and that gain is counted. One that runs out of steps may have up to 50 meV left. The size correction (after Kumagai and Oba) uses a static permittivity of 16.1 to 16.5 by axis.", "The remaining notes are on the crystal's structure and ground state.", "The ground state's two gaps alone don't show whether spin–orbit coupling has inverted the bands.", "Without spin–orbit coupling, a narrow gap in r²SCAN+rVV10 of a compound of Sb, Te, Hg or Tl can be too wide as well as too narrow.", "With spin–orbit coupling a gap in r²SCAN+rVV10 is usually too narrow, unless the bands are inverted, so it needn't be nearer the real one than the gap without."], "caution": "Some of these results are doubtful; see the notes after them.", "structure": {"cell": {"a": 6.022, "c": 12.047}, "sites": [["Ga", "8i", 0.228, 0.228, 0.1223], ["Ge", "2a", 0, 0, 0], ["Sb", "4d", 0, 0.5, 0.25], ["Te", "2b", 0, 0, 0.5]], "relaxed_in": "r²SCAN+rVV10", "starting_structure": "a calculated one, made by putting other elements into a structure from the Materials Project or the Crystallography Open Database and relaxing it with the learned potential PET-OMat"}, "values": {"host_band_gap_eV": 0.91, "stable_charges": null, "transition_levels": [{"charges": "0/-2", "above_valence_band_eV": null, "below_conduction_band_eV": null}, {"charges": "-2/-3", "above_valence_band_eV": 0.62, "below_conduction_band_eV": 0.29}]}, "ground_state": {"method": "r²SCAN+rVV10", "program": "our DFT code", "energy_above_hull_meV_per_atom": 5, "magnetic_order": "none"}, "notes_on_the_results": {"notes": ["VASP then ran HSE06 on five of the defect's structures and on the perfect cell, with the atoms held. Those are the states that were stable in r²SCAN or might become so, and the hybrid hasn't tested any other charge. The valence-band top is the perfect cell's highest level, moved by HSE06's own step from its k-point to the true top, and the gap of 0.9 eV is HSE06's by our DFT code. These values leave out spin–orbit coupling, which narrows the ground state's gap by 0.19 eV. The step from the perfect cell's highest filled level to the valence-band top is 0.52 eV, by two HSE06 runs in our DFT code on r²SCAN+rVV10's structures: the perfect supercell at its one k-point, and the crystal's own cell on a k-mesh. Having only one k-point shifts that level, usually downwards through the exact exchange, and counting the step from it cancels that error.", "The study in r²SCAN has these doubts. The closed shell at a charge of −1 came out unstable beside a stable open one, from whose structure it wasn't started. So a lower form or spin of it may have been missed, and its energy and levels aren't settled. That charge may be the lowest in mid-gap, so the energy there isn't settled. The hybrid ran only on its structures, so a level beside a charge of −1 isn't settled here either.", "A carrier is widely spread in the hybrid. In so small a cell its exchange with itself and the size correction then make its level too deep, so that isn't settled. In our tests such acceptors came out 0.15 to 0.35 eV deeper than measured.", "A hybrid can put a charge's structures and spins in another order than r²SCAN+rVV10 does, and tends to favour bonds between anions. So any other one that r²SCAN+rVV10 had relaxed was to be repeated too, if by r²SCAN+rVV10's differences of energy it would come within 0.2 eV of being stable in HSE06, or within 0.8 eV where it has more such bonds than r²SCAN+rVV10's choice. None came so near.", "As the Fermi level rises through the gap, the defect's charge seems to go from 0 to −2, then −3. (0/−2) isn't settled, and came out 0.32 eV above the valence-band top and 0.59 eV below the conduction-band bottom. It takes more than one electron at once, but there the charge −1 lies 0.02 eV higher, so near that a negative U isn't shown. (−2/−3) lies 0.62 eV above the valence-band top and 0.29 eV below the conduction-band bottom. No positive state was found to be stable in the gap (though +1 misses by under 0.01 eV).", "At a charge of −3, its nearest Ge (at first 2.44 Å away) moves about 0.55 Å inwards, its 2 nearest Sb (at first 2.63 Å away) move about 0.35 Å inwards, and its nearest Te (at first 2.75 Å away) moves about 0.1 Å inwards. At a charge of −2, with one unpaired electron and 48% of the atoms' spin on two Sb, its nearest Ge (at first 2.44 Å away) moves about 0.55 Å inwards, its 2 nearest Sb (at first 2.63 Å away) move about 0.35 Å inwards, and its nearest Te (at first 2.75 Å away) moves about 0.05 Å inwards. At a charge of 0, with one unpaired electron and 56% of the atoms' spin on one Ge and one Sb, its nearest Ge (at first 2.44 Å away) moves by under 0.05 Å on average, its 2 nearest Sb (at first 2.63 Å away) move about 0.3 Å inwards, and its nearest Te (at first 2.75 Å away) moves about 0.15 Å inwards.", "At a charge of 0 a carrier has a wide orbital, which in so small a cell gains up to 0.10 eV too much by exchange with itself, so it may be bound that much less.", "At a charge of −1 or above, the vacancy's holes can bond the anions around it in many ways. So further starting structures brought those anions together, or moved one towards the empty site. The most promising new structures, if any, were also relaxed in r²SCAN+rVV10, and count where it finds them clearly lower. A still lower one isn't ruled out. That near the conduction-band bottom, and at so high a charge, (−2/−3) may not lie in the gap at all, given the error of the correction for the cell's size."]}, "run_times": {"this_property": ["Our DFT code, r²SCAN single point, 2 runs (8 atoms): 8 s (75 k-points) and 9 s (200 k-points) on 4 vCPUs (Intel Xeon).", "Our DFT code, r²SCAN single point with band energies, 3 runs (8 atoms, 5×5×5 k-mesh): from 9 s (bands at 4 k-points) to 20 s (bands at 70 k-points) on 4 vCPUs (Intel Xeon), summing to 39 s.", "Our DFT code, HSE06 single point with band energies (8 atoms, 75 k-points, bands at 1 k-point): 53 s on 16 vCPUs (AMD EPYC).", "Our DFT code, r²SCAN DFPT Γ-point phonons, permittivity and Born charges with their ground state (8 atoms, 200 k-points, further k-points of its own for the field's response): 2.4 min on 16 vCPUs (Intel Xeon).", "pydefect, finite-size charge corrections, 32 runs: 2 to 3 s each on 4 vCPUs, summing to 73 s.", "Our DFT code, HSE06 single point of the perfect supercell for the step to the valence-band top (48 atoms, 1 k-point): 10 s on 16 vCPUs (Intel Xeon).", "Our DFT code, HSE06 single point with band edges for the step to the valence-band top (8 atoms, 100 k-points): 18 s on 16 vCPUs (Intel Xeon).", "Its runs, timed or not, include those on the perfect crystal, and the semilocal search for the defect's structures."]}}